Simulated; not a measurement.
{"formula": "La2PdCu4Ge3", "space_group": "P-4m2", "property": "relaxed structure and formation energy", "method": {"name": "r²SCAN", "program": "dft", "known_error": "On alloys and other crystals with few anions or none in our tests, it missed measured formation enthalpies by 0.05 eV per atom and volumes by 1.5% on average. Its competing phases and elements may have used any of our builds. Put on one zero, their energies agreed within 0.13 meV per atom in nine of ten, but about one magnetic run in fifty ended in another state."}, "notes": ["A learned potential took the relaxation's first steps, and DFT finished it. No distortion of lower symmetry was looked for, except any that an order of spins or orbitals brings, so the crystal may be unstable against one.", "The hull is built from a list of measured and predicted phases of these elements, in the same method. Most of those were relaxed by a learned potential and then loosely by DFT, which in a few left the potential's cell as it was.", "In our tests the cohesive energies of 22 transition metals missed by 0.4 eV per atom on average, and a compound carries its elements' errors in proportion.", "The states at the Fermi level are averaged over about 0.1 eV.", "A label such as Cu1 counts that element's sites, in the structure's order.", "The formation energy is relative to double hcp La, fcc Pd (ferromagnetic in r²SCAN, unlike the real metal; the moments lower that metal by about 10 meV per Pd atom), fcc Cu and diamond Ge.", "Our list of phases has no other structure of this formula, so none was compared."], "values": {"formation_energy_eV_per_atom": -0.559, "energy_above_hull_meV_per_atom": 47, "cohesive_energy_eV_per_atom": 4.48, "band_gap_eV": 0.0, "states_at_fermi_level_per_eV_per_atom": 0.36, "unenhanced_sommerfeld_coefficient_mJ_per_K2_per_mol_of_atoms": 0.86, "density_g_per_cm3": 7.88, "volume_Å3_per_atom": 18.05, "magnetic_order": "none", "dimensions_of_bonding": 3, "is_polar": false, "nearest_neighbours_Å": {"Cu–Ge": 2.4, "Pd–Cu": 2.5, "La–Ge": 3.24}, "neighbours": {"La": "6 Ge (4 at 3.24 and 2 at 3.29 Å), 8 Cu (4 at 3.24 and 4 at 3.26 Å) and 2 Pd at 3.29 Å [1 more Ge at 3.74 Å]", "Pd": "4 Cu at 2.50 Å, 4 Ge at 3.01 Å and 4 La at 3.29 Å [distorted cuboctahedron]", "Cu1 and Cu2": "4 Ge at 2.48 Å, 4 Cu at 3.01 Å and 4 La at 3.26 Å", "Cu3": "3 Ge (1 at 2.40 and 2 at 2.50 Å), 2 Pd at 2.50 Å and 4 La at 3.24 Å", "Ge1": "4 Cu at 2.50 Å, 4 Pd at 3.01 Å and 4 La at 3.29 Å [distorted cuboctahedron]", "Ge2": "5 Cu (1 at 2.40 and 4 at 2.48 Å) and 4 La at 3.24 Å [1 more La at 3.74 Å]"}, "shortest_distances_of_other_pairs_Å": {"Ge–Ge": 3.94}, "lowest_mixture_of_other_formulas": [{"formula": "LaCu2Ge2", "space_group": "I4/mmm", "share_of_atoms": 0.5, "formation_energy_eV_per_atom": -0.601, "structure_is_from": "the Materials Project"}, {"formula": "LaPdGe", "space_group": "Pnma", "share_of_atoms": 0.3, "formation_energy_eV_per_atom": -1.019, "structure_is_by_analogy": true}, {"formula": "Cu", "share_of_atoms": 0.2}], "energy_above_that_mixture_meV_per_atom": 47}, "structure": {"cell": {"a": 4.259, "c": 9.95}, "sites": [["La", "2g", 0, 0.5, 0.252], ["Pd", "1a", 0, 0, 0], ["Cu", "1c", 0.5, 0.5, 0.5], ["Cu", "1d", 0, 0, 0.5], ["Cu", "2g", 0, 0.5, 0.8687], ["Ge", "1b", 0.5, 0.5, 0], ["Ge", "2g", 0, 0.5, 0.6276]], "relaxed_in": "r²SCAN", "before_relaxation": {"source": "a calculated one from the Alexandria database", "space_group": "P-4m2", "cell": {"a": 4.294, "c": 9.988}, "sites": [["La", "2g", 0, 0.5, 0.252], ["Pd", "1a", 0, 0, 0], ["Cu", "1c", 0.5, 0.5, 0.5], ["Cu", "1d", 0, 0, 0.5], ["Cu", "2g", 0, 0.5, 0.8671], ["Ge", "1b", 0.5, 0.5, 0], ["Ge", "2g", 0, 0.5, 0.6271]]}}, "notes_on_the_results": {"notes": ["No lower state came from starting with parallel or opposed spins."]}, "run_times": {"relaxation_and_ground_state": ["The learned potential PET-MAD, first guess at the structure, which DFT may not use (10 atoms): 12 s on 4 vCPUs (AMD EPYC).", "r²SCAN single point, 8 runs (10 atoms): from 11 s (192 k-points, light settings) to 31 s (192 k-points, spin-polarised, light settings) on 4 vCPUs (AMD EPYC), summing to 2.6 min.", "r²SCAN single point, 4 runs (20 atoms, spin-polarised, light settings): from 19 s to 40 s (both of those: 96 k-points) on 16 vCPUs (AMD EPYC), summing to 98 s.", "r²SCAN relaxation, 2 runs (10 atoms): 15 s (256 k-points, 6 steps) and 20 s (486 k-points, 4 steps) on 16 vCPUs (AMD EPYC).", "r²SCAN single point with band energies (10 atoms, 256 k-points, bands at 126 k-points): 13 s on 16 vCPUs (AMD EPYC).", "Together these used 50 vCPU-minutes."]}}